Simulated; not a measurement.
{"formula": "C9H10Br2N2O3", "space_group": "P-1", "property": "relaxed structure and formation energy", "method": {"name": "r²SCAN+rVV10", "program": "dft", "known_error": "On molecular and organic crystals with hydrogen in our tests, none with a Hubbard U, it put 14 formation energies 0.1 eV per atom below their measured enthalpies, and made volumes 5% too small, on average. Its competing phases and elements may have used any of our builds. Put on one zero, their energies agreed within 0.13 meV per atom in nine of ten, but about one magnetic run in fifty ended in another state."}, "notes": ["The hull is built from a list of measured and predicted phases of these elements, in the same method. Most of those were relaxed by a learned potential and then loosely by DFT, which in a few left the potential's cell as it was.", "The formation energy leaves out zero-point energy, which matters with so much hydrogen, and in our tests those of compounds rich in N–H bonds lay 0.06 to 0.19 eV per atom below their measured enthalpies.", "The cohesive energy is relative to free atoms, and not to free molecules.", "An organic compound can lie far above the hull and still keep, since its bonds change only over high barriers.", "The groups are judged by their atoms' distances, and leave out bonds to metals.", "A label such as C1 counts that element's sites, in the structure's order.", "The formation energy is relative to graphite, H₂ molecules, O₂ molecules, N₂ molecules and solid Br₂.", "Our list of phases has no other structure of this formula, so none was compared.", "In a crystal of molecules, the gap in r²SCAN+rVV10 was typically 35 to 45% narrower than by G₀W₀ in our tests."], "values": {"formation_energy_eV_per_atom": -0.288, "energy_above_hull_meV_per_atom": 271, "cohesive_energy_eV_per_atom": 4.67, "band_gap_eV": 3.44, "gap_is_direct": false, "least_direct_gap_eV": 3.45, "density_g_per_cm3": 2.07, "volume_Å3_per_atom": 10.92, "magnetic_order": "none", "covalent_groups_of_non_metals_per_formula_unit": {"C9H10Br2N2O3": 1}, "dimensions_of_bonding": 0, "is_polar": false, "nearest_neighbours_Å": {"H–N": 1.01, "H–O": 1.01, "C–H": 1.08, "C–O": 1.22, "C–N": 1.34, "C–C": 1.38, "C–Br": 1.85}, "neighbours": {"C1": "2 O at 1.22 and 1.32 Å (124° apart) and 1 C at 1.51 Å", "C2": "2 H at 1.09 and 1.10 Å (105° apart) and 2 C at 1.51 and 1.52 Å (C–C–C 115°)", "C3": "3 H (1 at 1.08 and 2 at 1.09 Å) and 1 N at 1.46 Å", "C4": "2 H at 1.09 Å (108° apart), 1 N at 1.45 Å and 1 C at 1.52 Å (N–C–C 112°)", "C5": "1 N at 1.36 Å, 1 C at 1.38 Å (N–C–C 109°) and 1 Br at 1.85 Å", "C6": "2 C at 1.38 and 1.40 Å (107° apart) and 1 Br at 1.87 Å", "C7": "1 N at 1.38 Å and 2 C at 1.39 and 1.46 Å", "C8": "1 H at 1.08 Å and 2 C at 1.39 and 1.40 Å (C–C–C 107°)", "C9": "1 O at 1.25 Å, 1 N at 1.34 Å and 1 C at 1.46 Å", "H1, H2, H4, H5, H6, H8, H9 and H10": "1 C at 1.08 to 1.10 Å", "H3": "1 O at 1.01 Å, facing 1 O at 1.60 Å (O–H···O 168°)", "H7": "1 N at 1.01 Å, facing 1 O at 2.10 Å (N–H···O 160°)", "O1": "1 H at 1.01 Å and 1 C at 1.32 Å", "O2 and O3": "1 C at 1.22 to 1.25 Å", "N1": "3 C (1 at 1.36, 1 at 1.38 and 1 at 1.46 Å)", "N2": "1 H at 1.01 Å and 2 C at 1.34 and 1.45 Å (C–N–C 121°)", "Br1 and Br2": "1 C at 1.85 to 1.87 Å"}, "lowest_mixture_of_other_formulas": [{"formula": "NH4Br", "space_group": "P-43m", "share_of_atoms": 0.462, "formation_energy_eV_per_atom": -0.6, "structure_is_from": "the Materials Project"}, {"formula": "C", "share_of_atoms": 0.308}, {"formula": "CO2", "space_group": "Pa-3", "share_of_atoms": 0.115, "formation_energy_eV_per_atom": -1.384, "structure_is_from": "the Materials Project"}, {"formula": "H2O", "space_group": "R-3", "share_of_atoms": 0.115, "formation_energy_eV_per_atom": -1.067, "structure_is_from": "the Materials Project"}], "energy_above_that_mixture_meV_per_atom": 271}, "structure": {"cell": {"a": 7.628, "b": 9.23, "c": 8.896, "alpha": 105.49, "beta": 106.85, "gamma": 95.17}, "sites": [["C", "2i", 0.0084, 0.1996, 0.3627], ["C", "2i", 0.1714, 0.8707, 0.6261], ["C", "2i", 0.1996, 0.2465, 0.945], ["C", "2i", 0.2586, 0.7615, 0.5208], ["C", "2i", 0.2717, 0.5303, 0.0291], ["C", "2i", 0.3896, 0.65, 0.1604], ["C", "2i", 0.4339, 0.4291, 0.2124], ["C", "2i", 0.4933, 0.5865, 0.2759], ["C", "2i", 0.4961, 0.3125, 0.2874], ["H", "2i", 0.0589, 0.2229, 0.9501], ["H", "2i", 0.1443, 0.9666, 0.5772], ["H", "2i", 0.1911, 0.1476, 0.2552], ["H", "2i", 0.1565, 0.6994, 0.4007], ["H", "2i", 0.192, 0.2461, 0.8206], ["H", "2i", 0.2689, 0.9222, 0.7515], ["H", "2i", 0.2516, 0.5493, 0.5733], ["H", "2i", 0.2753, 0.1595, 0.9778], ["H", "2i", 0.3713, 0.8275, 0.5016], ["H", "2i", 0.403, 0.3528, 0.6062], ["O", "2i", 0.0675, 0.1023, 0.2583], ["O", "2i", 0.0906, 0.3302, 0.4412], ["O", "2i", 0.3974, 0.1836, 0.2491], ["N", "2i", 0.2976, 0.3958, 0.0599], ["N", "2i", 0.3343, 0.6508, 0.5982], ["Br", "2i", 0.1012, 0.543, 0.8387], ["Br", "2i", 0.3952, 0.8573, 0.1806]], "relaxed_in": "r²SCAN+rVV10", "before_relaxation": {"source": "a measured one from the Crystallography Open Database", "space_group": "P-1", "cell": {"a": 7.752, "b": 9.238, "c": 9.304, "alpha": 104.06, "beta": 107.94, "gamma": 95.65}, "sites": [["C", "2i", 0.0071, 0.2031, 0.3811], ["C", "2i", 0.1698, 0.8663, 0.6092], ["C", "2i", 0.2036, 0.2441, 0.9568], ["C", "2i", 0.2586, 0.757, 0.5194], ["C", "2i", 0.2728, 0.5281, 0.0332], ["C", "2i", 0.3849, 0.6445, 0.1569], ["C", "2i", 0.431, 0.4275, 0.213], ["C", "2i", 0.4862, 0.5822, 0.2708], ["C", "2i", 0.492, 0.3118, 0.2906], ["H", "2i", 0.0824, 0.2216, 0.9619], ["H", "2i", 0.1466, 0.9466, 0.5593], ["H", "2i", 0.1665, 0.1438, 0.289], ["H", "2i", 0.167, 0.6985, 0.4189], ["H", "2i", 0.1935, 0.2434, 0.8512], ["H", "2i", 0.2564, 0.9125, 0.7155], ["H", "2i", 0.2715, 0.5664, 0.5894], ["H", "2i", 0.2728, 0.1689, 0.9862], ["H", "2i", 0.3551, 0.814, 0.4982], ["H", "2i", 0.4253, 0.3644, 0.6321], ["O", "2i", 0.0691, 0.1034, 0.2921], ["O", "2i", 0.084, 0.3322, 0.4441], ["O", "2i", 0.3912, 0.1886, 0.2616], ["N", "2i", 0.2981, 0.3944, 0.0654], ["N", "2i", 0.3377, 0.6532, 0.606], ["Br", "2i", 0.1057, 0.5395, 0.8456], ["Br", "2i", 0.3874, 0.8512, 0.1755]]}}, "measured": ["Measured at an unlisted temperature: a = 7.752 Å, b = 9.238 Å, c = 9.304 Å, α = 104.06°, β = 107.94° and γ = 95.65° (Acta Crystallographica E, 2005; COD 2206284). The relaxed volume is 5.9% smaller. In the measured cell, the relaxed fractional coordinates put the farthest atom 0.42 Å from its measured place. One C atom's nearest C in the measured crystal lies at 1.35 Å, and in the relaxed one those two lie 1.38 Å apart. Either the calculation or the measurement may be at fault, since published coordinates are often much less sure than the cell."], "notes_on_the_results": {"notes": ["DFT reaches this structure both by itself and after a learned potential has taken the relaxation's first steps. No distortion of lower symmetry was looked for, except any that an order of spins or orbitals brings, so the crystal may be unstable against one.", "Its volume ends 6% smaller than in the measured structure from which it began. The calculation leaves out thermal and zero-point expansion.", "The strongest bonds, judged by their lengths, form separate C₉H₁₀O₃N₂Br₂ groups, and the shortest contact between those is H–O at 1.60 Å. Between atoms other than H it is O–O at 2.59 Å.", "No moments survive from a start with parallel spins.", "The band gap is indirect, from Γ to a point near k = (0.35, 0.05, −0.19). At their nearest, the two edges' k-points lie 0.30 Å⁻¹ apart. The least direct gap lies at a point near k = (0.23, 0.03, −0.11). Here k is in the reciprocal axes of the conventional cell."]}, "run_times": {"relaxation_and_ground_state": ["The learned potential PET-MAD, first guess at the structure, which DFT may not use (52 atoms): 23 s on 4 vCPUs (Intel Xeon).", "r²SCAN+rVV10 single point, 2 runs (52 atoms, 18 k-points, spin-polarised): 11 to 14 s each on 16 vCPUs (AMD EPYC).", "r²SCAN+rVV10 relaxation, 5 runs (52 atoms): from 10 s (18 k-points, 2 steps) to 34 s (18 k-points, 17 steps) on 16 vCPUs (AMD EPYC), summing to 1.8 min.", "r²SCAN+rVV10 single point with band energies, 3 runs (52 atoms, 18 k-points): from 11 s (bands at 15 k-points) to 31 s (bands at 107 k-points) on 16 vCPUs (AMD EPYC), summing to 56 s.", "Together these used 52 vCPU-minutes."]}}